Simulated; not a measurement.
{"material": "rutile TiO₂ with 4 In for Ti and 2 O vacancies in 8 formula units, in the lowest arrangement found, stress-free", "wanted": "its permittivity, soft modes and gap, as a capacitor's dielectric", "series": ["rutile TiO₂ with 4 M for Ti and 2 O vacancies in 8 formula units, in the lowest arrangement found, stress-free: M changes", "rutile TiO₂ with n times 2 In for Ti and 1 O vacancy, in the lowest arrangement found, stress-free: the share changes", "rutile TiO₂ with 4 In for Ti in 8 formula units, made neutral, in the lowest arrangement found, stress-free: what makes it neutral changes"], "method": "Plane-wave PAW DFT in VASP 6.6.1 (a patched build, r10), at 0 K and without spin, in a neutral periodic cell, Ti₄In₄O₁₄. It has a cutoff of 600 eV, mostly the GW potentials, a correction for Pulay stress, and 16 k-points, moved a quarter of a step off Γ. The learned potential PET-MAD relaxed all 228 distinct arrangements of the added and missing atoms. It then searched for distortions from 222 shaken starts, and PBEsol relaxed its lowest 3 minima and went on from the lowest. The arrangements had two searches, of which the second and longer favoured symmetric ones, and replaced the first only if PBEsol put it 3 meV per formula unit lower. As the cell repeats, its added In atoms form an endless network of sites under 4.7 Å apart. Each functional relaxed the atoms and the lattice itself, and went on downhill wherever a vibration at Γ was unstable, alone or with a strain, whose stiffness was taken from the learned potential. So only distortions with this cell's period were tried. Force constants are by central differences: along all 63 directions in PBEsol, and along the soft and polar ones (12 in r²SCAN+rVV10 and 11 in the LDA) in the others, with PBEsol's between the rest. Optical permittivities and Born charges are by perturbation theory, which VASP doesn't have for meta-GGAs. So each permittivity that is labelled r²SCAN+rVV10 has that functional's structure and forces, but PBEsol's optical part and Born charges on that structure. For fields of 1 MV/cm, the atoms are relaxed at fixed strain under the field's forces on their zero-field Born charges, with the symmetry that the field leaves. Gaps are on a finer mesh through Γ. A hybrid's is for the r²SCAN+rVV10 structure, as PBEsol's gap there plus the hybrid's change from it on a coarse mesh. The dielectric-dependent hybrid is PBE0 with its share of exact exchange set to 1 over PBEsol's mean optical permittivity there.", "definitions": "Permittivities are relative and at fixed strain, for one domain with classical ions at 0 K, and have no part from moving walls, hopping defects or carriers. a, b and c are the conventional axes of the ideal rutile structure, as this cell deforms them. Where it shears them, values along a, b and c are along the three perpendicular directions that lie nearest to them. A mean is a third of the trace. A numerical range is for every force constant being 0.1 eV/Å² stiffer or softer, and a permittivity is given as over a value where a direction that carries a dipole is too flat to resolve. The permittivity between two fields is the change in electric displacement over the change in field, each applied to the relaxed cell. An axis's soft mode is the lowest transverse vibration that gives at least a tenth of the ions' permittivity along it, or else the one that gives most. Where several give about a tenth, a slight change in the forces can change which that is. A negative frequency is an imaginary one. A polar distortion is one that allows a polarisation which the ions on their ideal sites wouldn't, and may be only a dopant's off-centring. Shifts are from the nearest ideal sites, less the anions' mean shift. Their polarisation has no part from the electrons, and includes that of the atoms that move around a dopant or vacancy, which isn't ferroelectricity. Space groups hold within 0.012 Å, and coordinations are Hoppe's effective ones. A cell's framework is the bonds of the cations on Ti's sites, up to 1.3 times each one's mean length. The cell counts as its phase while it keeps most of the ideal framework's bonds, gains few others, and keeps roughly its shape, so it may be tilted, distorted, or rebuilt around a dopant.", "known_errors": ["Against measurements, where the first method is judged by marks that were set beforehand. In these checks alone, a cell with any polar distortion counts as having a 1/ε of 0, since none of the measured crystals is ferroelectric.", "1/ε of rutile, anatase, SnO₂ and GeO₂ at room temperature, in r²SCAN+rVV10, PBEsol and the LDA: 7 values are off by a mean 27%, 31% and 21%, or with signs −23%, −31% and −19% (mark 20%). That misses.", "1/ε of rutile, titanates and BaZrO₃ under 50 K, in r²SCAN+rVV10, PBEsol and the LDA: 6 values are off by a mean 32%, 49% and 31%, or with signs −27%, −49% and −2.7% (mark 20%). That misses.", "1/ε between undoped oxides or their axes, in r²SCAN+rVV10, PBEsol and the LDA: 20 changes are off by 23%, 24% and 26% of their mean size (mark 50%); the sign is right in 20, 20 and 20 of 20 (mark 80%). That passes. Scored again afterwards, with each polar cell's own permittivity: 20 changes are off by 24%, 26% and 26% of their mean size; the sign is right in 20, 19 and 20 of 20.", "1/ε with doping or alloying, in rutile, perovskites and MgO, where Al in rutile has only a sign, in r²SCAN+rVV10, PBEsol and the LDA: 7 changes are off by 132%, 122% and 136% of their mean size (mark 50%); the sign is right in 8, 5 and 7 of 10 (mark 80%). That misses. Scored again afterwards, with each polar cell's own permittivity: 7 changes are off by 62%, 72% and 63% of their mean size; the sign is right in 8, 6 and 7 of 10.", "SrTiO₃'s permittivity between ±1 MV/cm at room temperature, from a fit that is probably extrapolated, and which of two directions in rutile a field lowers more, in r²SCAN+rVV10, PBEsol and the LDA: 1 value is off by 39%, 54% and 17%, or with signs 39%, 54% and 17% (mark 30%); the sign is right in 1, 1 and 1 of 1 (mark 100%). That misses.", "Undoped oxides' soft modes at room temperature, in r²SCAN+rVV10, PBEsol and the LDA: 11 values are off by a mean 17%, 27% and 15%, or with signs −14%, −27% and −9% (mark 15%). That misses.", "Undoped oxides' lattice constants at room temperature, in r²SCAN+rVV10, PBEsol and the LDA: 12 values are off by a mean 0.2%, 0.3% and 1.2%, or with signs −0.2%, −0.3% and −1.2% (mark 0.5%). That passes.", "Undoped oxides' optical permittivity, which for the first method is PBEsol's on its structure, in r²SCAN+rVV10, PBEsol and the LDA: 7 values are off by a mean 15%, 16% and 15%, or with signs 15%, 16% and 15% (mark 10%). That misses.", "Undoped oxides' gaps, mostly optical ones, in HSE06, the dielectric-dependent hybrid, r²SCAN+rVV10, PBEsol and the LDA: 18 values are off by a mean 8%, 6%, 29%, 42% and 40%, or with signs −2.6%, 3.0%, −29%, −42% and −40% (mark 10%); 11 changes are off by 38%, 20%, 38%, 48% and 43% of their mean size (mark 50%); the sign is right in 10, 11, 10, 9 and 10 of 11 (mark 80%). That passes.", "Undoped rutile TiO₂ is much too soft here. Its permittivity in r²SCAN+rVV10 is about 270 along a and 440 along c, against a measured 90 and 167 at room temperature, and 115 and 251 at 4 K (Samara and Peercy). So it probably turns polar too readily with strain or dopants. In PBEsol even the stress-free crystal distorts, by its vibration at (½, ½, ¼), which the real one doesn't.", "A ferroelectric cell's permittivity is that of one frozen domain. So a dopant or strain that makes it more polar can lower it here, and yet raise it at room temperature, by bringing the Curie point nearer. No such permittivity has a check against measurements.", "A finer k-mesh moved a soft mode's force constant by up to 0.1 eV/Å² in rutile, anatase and SrTiO₃, which is about 3% of a permittivity of 100, and 30% of one of 1,000. Equivalent axes can differ by as much. Four cases were repeated whole on finer meshes, which moved their gaps by under 1%.", "In the first 63 repeats in Quantum ESPRESSO, with other potentials, PBEsol's 1/ε differed by a median 3%. Soft crystals differed more: KTaO₃'s permittivity was about 330 here and 2,500 there, and BaO's 109 and 75.", "A doped cell is one arrangement, and not an average over them. So the arrangement, and the cell's shape, can decide the sign of a change, and of a trend with the share.", "The learned potential slightly favours polar forms. Of the first 135 cells that were searched again from another seed, two ended lower, by 1 and 4 meV per formula unit. "], "doubts": ["Some of these results are doubtful; see the notes after them."], "static_permittivity_along_a_b_c": {"r²SCAN+rVV10": [14.9, 14.9, 25.8], "PBEsol": [15.7, 15.7, 27.1], "LDA": [15.2, 15.2, 24.3]}, "mean_static_permittivity": {"r²SCAN+rVV10": 18.6, "PBEsol": 19.5, "LDA": 18.2}, "principal_static_permittivities": {"r²SCAN+rVV10": [10.7, 19.2, 25.8], "PBEsol": [11.5, 19.9, 27.1], "LDA": [11.1, 19.3, 24.3]}, "optical_permittivity_along_a_b_c": {"PBEsol on the r²SCAN+rVV10 structure": [4.67, 4.67, 5.35], "PBEsol": [4.64, 4.64, 5.34], "LDA": [4.69, 4.69, 5.37]}, "along c (the most polarisable axis in PBEsol)": {"static_permittivity's_numerical_range": {"r²SCAN+rVV10": [25.3, 26.2], "PBEsol": [26.6, 27.8], "LDA": [23.9, 24.7]}, "permittivity_between_fields_of_±1_MV_per_cm": {"r²SCAN+rVV10": 25.6, "PBEsol": 27.0, "LDA": 24.2}, "polarisation_gained_in_each_field_uC_per_cm2": {"r²SCAN+rVV10": [2.18, 2.18], "PBEsol": [2.3, 2.3], "LDA": [2.06, 2.06]}, "energy_stored_in_each_field_J_per_cm3": {"r²SCAN+rVV10": [1.08, 1.08], "PBEsol": [1.15, 1.15], "LDA": [1.02, 1.02]}}, "soft_mode_along_a_b_c_per_cm": {"r²SCAN+rVV10": [150, 150, 94], "PBEsol": [147, 147, 86], "LDA": [146, 146, 88]}, "its_share_of_the_ions'_permittivity": {"r²SCAN+rVV10": [0.19, 0.19, 0.18], "PBEsol": [0.17, 0.17, 0.21], "LDA": [0.18, 0.18, 0.2]}, "the_cell's_lowest_and_highest_optical_vibration_per_cm": {"PBEsol": [86, 791]}, "gap_eV": {"r²SCAN+rVV10": 3.17, "PBEsol": 2.69, "LDA": 2.65, "HSE06": 4.48, "dielectric-dependent hybrid": 4.77}, "dielectric-dependent_hybrid's_share_of_exact_exchange": 0.204, "space_group": {"r²SCAN+rVV10": "Imma", "PBEsol": "Imma", "LDA": "Imma"}, "a_b_c_A": {"r²SCAN+rVV10": [4.726, 4.726, 3.19], "PBEsol": [4.757, 4.757, 3.183], "LDA": [4.697, 4.697, 3.16]}, "angles_deg": {"r²SCAN+rVV10": [90.0, 90.0, 95.1], "PBEsol": [90.0, 90.0, 95.4], "LDA": [90.0, 90.0, 94.9]}, "volume_per_formula_unit_A3": {"r²SCAN+rVV10": 35.48, "PBEsol": 35.86, "LDA": 34.74}, "mean_polar_shift_of_Ti_along_a_b_c_A": {"r²SCAN+rVV10": [0.0, 0.0, 0.0], "PBEsol": [0.0, 0.0, 0.0], "LDA": [0.0, 0.0, 0.0]}, "what_explains_them_in_r²SCAN+rVV10": {"by_element": {"In": {"mean_bond_A": 2.135, "shortest_bond_A": 2.098, "coordination": 5.5, "largest_shift_A": 0.27, "mean_PBEsol_born_charge_along_a_b_c_e": [3.6, 3.6, 3.46]}, "Ti": {"mean_bond_A": 1.879, "shortest_bond_A": 1.768, "coordination": 4.5, "largest_shift_A": 0.22, "mean_PBEsol_born_charge_along_a_b_c_e": [4.28, 4.28, 5.54]}, "O": {"largest_shift_A": 0.28, "mean_PBEsol_born_charge_along_a_b_c_e": [-2.25, -2.25, -2.57]}}, "framework's_bonds": {"ideal": 42, "lost": 0, "new": 0}, "cations_on_the_sites_beside_each_anion_vacancy": ["In Ti Ti", "In Ti Ti"], "valence_edge": {"over_the_mean_potential_at_the_oxygen_cores_eV": 122.33, "elements'_shares": {"O": 0.96}}, "conduction_edge": {"over_the_mean_potential_at_the_oxygen_cores_eV": 125.5, "elements'_shares": {"Ti": 0.83, "O": 0.12, "In": 0.05}}}, "changes": {"from": "rutile TiO₂, stress-free", "1000 over the mean static permittivity": {"r²SCAN+rVV10": 50.8, "PBEsol": 49.1, "LDA": 50.8, "methods_agree_on_the_sign": "yes"}, "the permittivity between fields of ±1 MV/cm along the most polarisable axis": {"r²SCAN+rVV10": -278.4, "PBEsol": -388.0, "LDA": -247.8, "methods_agree_on_the_sign": "yes"}, "the gap, in eV": {"r²SCAN+rVV10": 0.96, "PBEsol": 0.82, "LDA": 0.81, "HSE06": 1.08, "dielectric-dependent hybrid": 1.77, "methods_agree_on_the_sign": "yes"}}, "r²SCAN+rVV10_structure": {"cell_A": [[4.512, 4.512, 0.0], [4.931, -4.932, 0.0], [-4.722, 0.21, -6.379]], "fractional_positions": {"In": "0.3750 0.8750 0.7500; 0.1250 0.6641 0.2500; 0.8750 0.3750 0.7500; 0.6250 0.0859 0.2500", "Ti": "0.2614 0.2371 0.5229; 0.9886 0.9643 0.9771; 0.7614 0.7857 0.5229; 0.4886 0.5129 0.9771", "O": "0.3691 0.1850 0.7381; 0.3809 0.5650 0.7619; 0.0325 0.7182 0.4903; 0.4577 0.7182 0.4903; 0.1250 0.9702 0.2500; 0.2175 0.4779 0.0097; 0.8691 0.0531 0.7381; 0.8809 0.6969 0.7619; 0.5325 0.2721 0.4903; 0.9577 0.2721 0.4903; 0.2923 0.0318 0.0097; 0.7175 0.0318 0.0097; 0.6250 0.7798 0.2500; 0.7923 0.4779 0.0097"}}, "notes_on_the_results": {"doubts": ["From some starts the learned potential relaxed the rutile cell into another structure, which it put about 250 meV per formula unit lower, so that cell is probably only metastable."]}, "run_times": ["a search with the learned potential PET-MAD, 4 runs (22 atoms): 216 to 524 s each on 16 vCPUs (AMD EPYC, Intel Xeon).", "a search with the learned potential PET-MAD, 4 runs (22 atoms): 245 to 547 s each on 32 vCPUs (AMD EPYC).", "PBEsol relaxation in VASP, 17 runs (22 atoms): 75 to 520 s each on 16 vCPUs (AMD EPYC, Intel Xeon).", "PBEsol forces on displaced atoms in VASP, 4 runs (22 atoms): 938 to 1,690 s each on 16 vCPUs (AMD EPYC, Intel Xeon).", "r²SCAN+rVV10 relaxation in VASP, 5 runs (22 atoms): 380 to 1,247 s each on 16 vCPUs (AMD EPYC, Intel Xeon).", "PBEsol permittivity and Born charges by perturbation theory in VASP, 3 runs (22 atoms): 1,142 to 1,969 s each on 16 vCPUs (AMD EPYC, Intel Xeon).", "r²SCAN+rVV10 forces on displaced atoms in VASP, 6 runs (22 atoms): 565 to 1,839 s each on 16 vCPUs (AMD EPYC).", "LDA relaxation in VASP, 4 runs (22 atoms): 112 to 427 s each on 16 vCPUs (AMD EPYC, Intel Xeon).", "LDA forces on displaced atoms in VASP, 3 runs (22 atoms): 129 to 1,008 s each on 16 vCPUs (AMD EPYC, Intel Xeon).", "r²SCAN+rVV10 relaxation under constant forces in VASP (22 atoms): 1,473 s on 16 vCPUs (AMD EPYC).", "r²SCAN+rVV10 levels on a fine mesh in VASP (22 atoms): 739 s on 16 vCPUs (AMD EPYC).", "PBEsol relaxation under constant forces in VASP (22 atoms): 373 s on 16 vCPUs (AMD EPYC).", "PBEsol levels on a fine mesh in VASP, 4 runs (22 atoms): 230 to 326 s each on 16 vCPUs (AMD EPYC).", "LDA permittivity and Born charges by perturbation theory in VASP (22 atoms): 1,693 s on 16 vCPUs (AMD EPYC).", "LDA relaxation under constant forces in VASP (22 atoms): 342 s on 16 vCPUs (AMD EPYC).", "LDA levels on a fine mesh in VASP (22 atoms): 263 s on 16 vCPUs (AMD EPYC).", "HSE06 single point in VASP, 3 runs (22 atoms): 602 to 791 s each on 32 vCPUs (AMD EPYC).", "dielectric-dependent hybrid single point in VASP (22 atoms): 500 s on 32 vCPUs (AMD EPYC).", "a relaxation with the learned potential PET-MAD, 4 runs (22 atoms): 44 to 63 s each on 8 vCPUs (AMD EPYC)."]}